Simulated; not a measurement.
{"formula": "V2O3", "space_group": "P1", "property": "Bader charges", "method": {"name": "r²SCAN+U (U = 1 eV on V), with Bader's analysis of the density", "program": "our DFT code", "known_error": "In our tests on over 100 crystals, our DFT code's and VASP's mean charges of an element differed by 0.01 e in the median, and by about 0.3 e at most, in perchlorates, where our DFT code's match a calculation with all the electrons."}, "notes": ["Sites are numbered by element in the order of the structure's list, and are given only where an element's atoms differ by 0.05 e or more.", "A Bader charge is not an oxidation state: in a salt it's usually smaller, and in an alloy it also counts how the atoms share the space.", "Our own script averages the atoms' charges, and gives any maximum of the density on a bond between two like atoms of a non-metal or metalloid to those atoms.", "The remaining notes are on the crystal's structure and ground state.", "In our tests on oxides, the gap in r²SCAN with a U missed measured ones by 0.5 eV on average, and was about as often too wide as too narrow.", "r²SCAN+U can choose the wrong magnetic order, or give one to a crystal that really has none."], "caution": "The crystal's structure or ground state is in some doubt; see the notes after the results.", "values": {"mean_charges_e": {"V": 1.93, "O": -1.29}, "charges_of_unlike_sites_e": {"O1": -1.26, "O2": -1.39, "O3": -1.26, "O4": -1.25, "O5": -1.26, "O6": -1.33, "O7": -1.33, "O8": -1.26, "O9": -1.25}, "mean_basin_volumes_Å3": {"V": 8.0, "O": 10.8}}, "structure": {"cell": {"a": 3.033, "b": 6.519, "c": 7.662, "alpha": 79.9, "beta": 89.86, "gamma": 76.57}, "sites": [["V", "1a", 0, 0, 0], ["V", "1a", 0.056, 0.8999, 0.6571], ["V", "1a", 0.3322, 0.3486, 0.6134], ["V", "1a", 0.377, 0.2486, 0.2712], ["V", "1a", 0.6352, 0.6873, 0.3154], ["V", "1a", 0.6982, 0.5614, 0.9532], ["O", "1a", 0.1529, 0.7013, 0.4759], ["O", "1a", 0.1603, 0.6262, 0.1341], ["O", "1a", 0.2273, 0.55, 0.7924], ["O", "1a", 0.4767, 0.0561, 0.5143], ["O", "1a", 0.5083, 0.9728, 0.1756], ["O", "1a", 0.568, 0.8711, 0.8594], ["O", "1a", 0.8156, 0.378, 0.4119], ["O", "1a", 0.8587, 0.2773, 0.0956], ["O", "1a", 0.9097, 0.1935, 0.7572]], "relaxed_in": "r²SCAN+U (U = 1 eV on V)", "starting_structure": "a calculated one from the Materials Project"}, "ground_state": {"method": "r²SCAN+U", "program": "our DFT code", "energy_above_hull_meV_per_atom": 65, "magnetic_order": "antiferromagnetic"}, "notes_on_the_results": {"notes": ["The remaining notes are on the crystal's structure and ground state.", "The crystal's structure is within 0.1 Å of space group C2.", "The crystal lies 65 meV per atom above another structure of this formula, a measured one (COD 1532125) in space group C2/c."]}, "run_times": {"this_property": ["Our DFT code, r²SCAN+U single point with Bader charges (30 atoms, 144 k-points, spin-polarised): 5.3 min on 16 vCPUs (Intel Xeon)."]}}